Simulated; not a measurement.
{"formula": "Rb2CuCl4", "space_group": "Cmce", "property": "relaxed structure and ground state", "method": {"name": "PBE", "program": "dft", "in_general": "The crystal is relaxed with density functional theory in a plane-wave PAW code, using PBE, a GGA functional, with spin. DFT starts from a learned potential's guess (PET-MAD or PET-OMat) where that lies near the starting structure, and from the starting structure too where the guess goes far. A few collinear magnetic orders are tried wherever a moment survives, and the relaxation keeps the starting symmetry unless such an order lowers it. All this is at 0 K, for perfectly ordered crystals, without zero-point energy, spin–orbit coupling, a Hubbard U or long-range dispersion forces."}, "values": {"volume_Å3_per_atom": 30.23, "density_g_per_cm3": 2.95, "formation_energy_eV_per_atom": -1.391, "band_gap_eV": 0.41, "least_direct_gap_eV": 0.49, "magnetic_order": "antiferromagnetic", "net_spin_moment_μB_per_formula_unit": 0.0, "largest_atomic_spin_moment_μB": 0.52}, "structure": {"cell": {"a": 15.761, "b": 7.329, "c": 7.329}, "sites": [["Rb", "8d", 0.3623, 0, 0], ["Cu", "4a", 0, 0, 0], ["Cl", "8d", 0.1504, 0, 0], ["Cl", "8f", 0, 0.2205, 0.2205]], "relaxed_in": "PBE", "starting_structure": "a measured one from the Crystallography Open Database", "before_relaxation": {"space_group": "Cmce", "cell": {"a": 15.534, "b": 7.197, "c": 7.187}, "sites": [["Rb", "8d", 0.3584, 0, 0], ["Cu", "4a", 0, 0, 0], ["Cl", "8d", 0.1496, 0, 0], ["Cl", "8f", 0, 0.234, 0.232]]}}, "measured": ["Measured at an unlisted temperature: a = 15.534 Å, b = 7.197 Å and c = 7.187 Å (Witteveen et al., Materials Research Bulletin 9, 345, 1974; COD 1528214). The relaxed volume is 5.4% larger. In the measured cell, the relaxed fractional coordinates put every atom within 0.13 Å of its measured place."], "notes_on_the_results": {"notes": ["Relaxed Rb₂CuCl₄: space group Cmce, 14 atoms in the primitive cell, 30.23 Å³ per atom, 2.95 g/cm³", "Neighbours: Rb has 9 Cl (1 at 3.34, 4 at 3.39 and 4 at 3.67 Å). Cu has 6 Cl (2 at 2.29, 2 at 2.37 and 2 at 2.90 Å) [CuCl₆ octahedron, uneven bonds]. Cl1 has 1 Cu at 2.37 Å and 5 Rb (1 at 3.34 and 4 at 3.67 Å). Cl2 has 2 Cu at 2.29 and 2.90 Å (180° apart) and 4 Rb at 3.39 Å.", "Formation energy: −1.391 eV per atom, from bcc Rb (space group Im-3m), fcc Cu (space group Fm-3m) and Cl₂ molecules.", "Magnetism: undecided, since the lowest states are too close to rank with confidence. One has a net moment of 1.0 μB per formula unit, and the results here are for another, which is antiferromagnetic, with no net moment. Spins are parallel out to 7.33 Å, and opposed in all of the Cu–Cu pairs at 8.69 Å and in none at 10.36 Å. The spins form alternating (100) layers, 7.9 Å apart. The pairs that Cl bridges at over 140° are Cu–Cl–Cu at 5.18 Å (180°), all parallel. The moments within atomic spheres, whose radii are about 0.4 of each atom's shortest bond and so grow with it, are Cu ±0.52, Cl1 ±0.10, Cl2 ±0.09 μB.", "This is the lowest state found from nine collinear starts. On the structure relaxed from parallel spins, rougher runs with fewer k-points give the states these energies in meV per Cu, by the share of Cu–Cu pairs that are opposed: this order (none at 5.18 Å, none at 7.33 Å and all at 8.69 Å), −0.3; parallel, 0; half at 5.18 Å, half at 7.33 Å and half at 8.69 Å, +2.9; half at 5.18 Å, half at 7.33 Å and none at 8.69 Å, +2.9; all at 5.18 Å, none at 7.33 Å and all at 8.69 Å, +14.5. With the full k-points, and relaxed only where that promised a gain, this state lies 0.3 meV per Cu below parallel spins. Relaxing this order promised next to no gain, so its structure is the one to which the parallel start relaxed. The list leaves out further states, from +3.0 up.", "Band gap (PBE): 0.41 eV, indirect. The least direct gap is 0.49 eV. That is in the zone of the magnetic cell, which is twice as large as the crystal's primitive cell and folds its bands."]}, "run_times": {"this_calculation": ["PBE single point, 12 runs: from 7 s (14 atoms, 36 k-points, spin-polarised, light settings) to 33 s (28 atoms, 24 k-points, spin-polarised, light settings) on 4 vCPUs, summing to 3.1 min.", "PBE single point, 4 runs (spin-polarised): from 11 s (14 atoms, 192 k-points) to 13 s (28 atoms, 24 k-points, light settings) on 16 vCPUs, summing to 47 s.", "PBE relaxation, 2 runs (14 atoms, spin-polarised): 7 s (48 k-points, 2 steps) and 23 s (120 k-points, 9 steps) on 16 vCPUs.", "PBE single point with band energies, 2 runs (28 atoms, 48 k-points, spin-polarised): 23 s (bands at 33 k-points) and 38 s (bands at 57 k-points) on 16 vCPUs (AMD EPYC).", "Together these used 49 vCPU-minutes."]}}